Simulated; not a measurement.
{"property": "binding energies and charge levels of a defect pair", "host": "monoclinic HfO₂", "formula": "HfO2", "space_group": "P2_1/c", "defect": "Si on a site of Hf next to a vacancy of Hf", "symbol": "Si_Hf–v_Hf", "method": "The defects' values and the gaps are calculated by DFT, and not measured. The main ones are the hybrid HSE06's, with PBE0's and r²SCAN's beside them where those were obtained. The program is the DFT code (and for some runs version 0.2.0), a plane-wave PAW code, at 420 eV, with one mean-value k-point in each supercell. In every functional the cell is held at r²SCAN's lattice, and the host's sites and the distances between them are r²SCAN's. At each charge r²SCAN relaxed many starts in the small cell (sites, bonds made or broken, spins and random moves), and the best of those in the main cell. HSE06 then relaxed the best few at the charges that might be stable, with further starts where a carrier might settle on one atom. PBE0, whose gap is wider, relaxed HSE06's lowest states again. Charged cells have Kumagai and Oba's correction (Phys. Rev. B 89, 195205), by our own code, with the static permittivity. Band edges are the perfect crystal's in the same functional, a hybrid's from a coarse mesh plus r²SCAN's change to a fine one, and they aren't shifted to the measured gap. As a check of the size, r²SCAN's lowest structures were relaxed again in the large cell. There is no spin–orbit coupling, dispersion term or vibrational energy. Each run's spin is collinear and fixed. Open shells with no net spin were tried only on dangling bonds in a covalent crystal, or where some moments had turned over by themselves. Holes on separate anions were mostly tried only with parallel spins, so their net spin is undecided.", "known_error": "Against 60 measured levels of pairs, most of them in Si and none a deep one in an oxide, this method's HSE06 missed by 0.09 eV on average and by at most 0.42, so close levels or spins may be in the wrong order, and 14 of the 60 came out metastable or at or beyond a band's edge. Against 18 measured binding energies HSE06 missed by 0.21 eV on average and by at most 0.74, nearly always binding too strongly. Other functionals' values weren't checked against measurements. Levels in wide-gap oxides and nitrides are probably less sure, since they move with the share of exact exchange. The large cell moved about 95% of r²SCAN's levels and bindings by 0.09 eV or less, though it tends to move a layered host's further. Searching 61 defects again, with three times the random moves, found a lower state in HSE06 for 5 of them, by 0.2 to 0.5 eV, and at 7 of 183 stable charges.", "definitions": "The two parts are nearest neighbours of their kinds of site, and an interstitial lies beside its partner or on an atom beside it. A binding energy is the separate parts' energy less the pair's, so it's positive where they attract. At a fixed charge the parts share it in the cheapest way that their counted states allow, which may leave a hole (h⁺) or an electron (e⁻) to the crystal. At a given Fermi level each has its own stable charge, and electrons come and go at that level. A neutral defect is the lowest of its neutral state and its charged ones with their carriers given to the crystal, at the band's edge or self-trapped. Each charge has the lowest sites, shape and spin that were found for it, so a level may join states on unlike sites. Levels are thermodynamic. Stable charges, structures and unlabelled values are HSE06's. A level at or just beyond an edge is of a localised state, and may lie inside the real gap, above all where HSE06's is too narrow. Another functional's values are for the same charges, from its own valence band, and may lie outside its own gap. They're left out where no such state was obtained in it, or its lowest isn't counted. A state isn't counted if a carrier has over 30% of its weight spread on the far half of the atoms, so shallow, hydrogen-like levels are missing, and such a donor or acceptor shows as charged across the gap. Nor is one in which the host breaks down at an extreme charge, by joining its anions with more holes than the parts bring or by further atoms leaving their sites, though most that have a milder charge's shape do count, as do most pairs with v_O at +2. Such states weren't searched in full. A state's energy is its cell's less the perfect cell's, with its electrons exchanged at the valence band's top and no reservoir for its atoms. Its nearest atoms are in Å from its middle. An atom's moment is the spin in its share of the cell, which can be a neighbour's dangling bond's. A small v is a vacancy.", "notes_with_values_in_HSE06_unless_they_name_another_method": ["Some of these results are doubtful; see the notes after them."], "band_gap_eV": {"HSE06": 5.69, "PBE0": 6.45, "r2SCAN": 4.59}, "binding_energies": {"at_fixed_charge": [{"reaction": "Si_Hf(0) + v_Hf(0) → Si_Hf–v_Hf(0)", "binding_eV": {"HSE06": 1.03, "PBE0": 1.03, "r2SCAN": 1.0, "r2SCAN_in_the_large_cell": 1.0}}, {"reaction": "Si_Hf(0) + v_Hf(-3) → Si_Hf–v_Hf(-3)", "binding_eV": {"HSE06": 2.25, "PBE0": 2.25, "r2SCAN": 2.16, "r2SCAN_in_the_large_cell": 2.1}}, {"reaction": "Si_Hf(0) + v_Hf(-4) → Si_Hf–v_Hf(-4)", "binding_eV": {"HSE06": 2.36, "PBE0": 2.35, "r2SCAN": 2.26, "r2SCAN_in_the_large_cell": 2.2}}], "by_fermi_level_in_HSE06": [{"fermi_level": "the host's own trapped hole's", "reaction": "Si_Hf(+1) + v_Hf(+1) + 2 e⁻ → Si_Hf–v_Hf(0)", "binding_eV": {"HSE06": -0.21}}, {"fermi_level": "mid-gap", "reaction": "Si_Hf(0) + v_Hf(-4) → Si_Hf–v_Hf(-4)", "binding_eV": {"HSE06": 2.36}}, {"fermi_level": "the conduction band's bottom", "reaction": "Si_Hf(-2) + v_Hf(-4) → Si_Hf–v_Hf(-4) + 2 e⁻", "binding_eV": {"HSE06": 0.68}}], "between_neutral_defects_in_HSE06": {"binding_eV": {"HSE06": 1.03}, "with_their_carriers_in_the_crystal": []}}, "stable_charges_in_HSE06": [0, -3, -4], "charge_transition_levels": [{"transition": "(0/-3)", "above_valence_band_eV": {"HSE06": 1.7, "PBE0": 2.09, "r2SCAN": 0.85, "r2SCAN_in_the_large_cell": 0.86}, "below_conduction_band_in_HSE06_eV": 3.98}, {"transition": "(-3/-4)", "above_valence_band_eV": {"HSE06": 1.78, "PBE0": 2.18, "r2SCAN": 1.05, "r2SCAN_in_the_large_cell": 1.05}, "below_conduction_band_in_HSE06_eV": 3.9}], "levels_of_metastable_charges_between": [{"transition": "(0/-1)", "above_valence_band_eV": {"HSE06": 2.03, "r2SCAN": 1.16}, "below_conduction_band_in_HSE06_eV": 3.65}, {"transition": "(-1/-2)", "above_valence_band_eV": {"HSE06": 1.65, "r2SCAN": 0.83}, "below_conduction_band_in_HSE06_eV": 4.04}, {"transition": "(-2/-3)", "above_valence_band_eV": {"HSE06": 1.43, "r2SCAN": 0.56}, "below_conduction_band_in_HSE06_eV": 4.26}], "parts_alone": {"Si_Hf": {"stable_charges_in_HSE06": [1, 0, -1, -2], "charge_transition_levels": [{"transition": "(+1/0)", "above_valence_band_eV": {"HSE06": 0.7, "PBE0": 1.07, "r2SCAN": 0.11, "r2SCAN_in_the_large_cell": 0.09}, "below_conduction_band_in_HSE06_eV": 4.99}, {"transition": "(0/-1)", "above_valence_band_eV": {"HSE06": 4.7, "PBE0": 5.1, "r2SCAN": 3.89, "r2SCAN_in_the_large_cell": 3.93}, "below_conduction_band_in_HSE06_eV": 0.98}, {"transition": "(-1/-2)", "above_valence_band_eV": {"HSE06": 4.99, "PBE0": 5.39, "r2SCAN": 4.33, "r2SCAN_in_the_large_cell": 4.33}, "below_conduction_band_in_HSE06_eV": 0.69}]}, "v_Hf": {"stable_charges_in_HSE06": [1, 0, -1, -4], "charge_transition_levels": [{"transition": "(+1/0)", "above_valence_band_eV": {"HSE06": 0.75, "r2SCAN": -0.04}, "below_conduction_band_in_HSE06_eV": 4.94}, {"transition": "(0/-1)", "above_valence_band_eV": {"HSE06": 1.98, "PBE0": 2.36, "r2SCAN": 1.12, "r2SCAN_in_the_large_cell": 1.09}, "below_conduction_band_in_HSE06_eV": 3.71}, {"transition": "(-1/-4)", "above_valence_band_eV": {"HSE06": 2.08, "PBE0": 2.47, "r2SCAN": 1.25, "r2SCAN_in_the_large_cell": 1.24}, "below_conduction_band_in_HSE06_eV": 3.61}], "levels_of_metastable_charges_between": [{"transition": "(-1/-2)", "above_valence_band_eV": {"HSE06": 2.11, "PBE0": 2.49, "r2SCAN": 1.3, "r2SCAN_in_the_large_cell": 1.32}, "below_conduction_band_in_HSE06_eV": 3.58}, {"transition": "(-2/-3)", "above_valence_band_eV": {"HSE06": 2.25, "PBE0": 2.63, "r2SCAN": 1.29, "r2SCAN_in_the_large_cell": 1.26}, "below_conduction_band_in_HSE06_eV": 3.44}, {"transition": "(-3/-4)", "above_valence_band_eV": {"HSE06": 1.89, "PBE0": 2.28, "r2SCAN": 1.15, "r2SCAN_in_the_large_cell": 1.14}, "below_conduction_band_in_HSE06_eV": 3.8}]}}, "states": [{"method": "HSE06", "charge": 0, "stable_for_fermi_levels_eV": [0.0, 1.7], "net_spin_μB": 0, "structure": "One Si lies 0.81 Å from a 7-fold site of Hf, with 4 O at 1.62 to 1.69 Å. One O lies between the sites, with 2 O at 1.40 to 1.42 Å and 1 Hf at 2.74 Å. A 7-fold site of Hf is empty, 4.40 Å from the Si and 1.00 Å from the O. A 3-fold site of O is empty, 2.69 Å from the Si and 1.72 Å from the O. The two empty sites are 2.05 Å apart. Those two atoms are 4.31 Å apart.", "energy_eV": {"HSE06": 30825.764}, "of_which_Kumagai_Oba_correction_eV": 0, "nearest_atoms": ["Si 1.44 -2.31 -0.74", "O -0.47 1.41 0.32", "O -0.17 2.54 -0.45", "O -0.45 1.79 1.69", "O -0.07 -2.90 -0.70", "O 2.55 -3.14 -1.65", "O 0.96 -1.04 -1.74", "O 2.14 -2.81 0.71", "Hf 1.21 0.62 2.33", "O -2.05 -0.62 -1.43", "O -3.08 2.23 1.23", "O -2.57 -0.68 1.35", "O -2.56 2.15 -1.68", "O 2.63 -0.38 1.34", "O -0.07 -0.86 2.88", "O 3.35 -0.40 -1.46", "O 2.21 2.16 1.06"], "next_state_found": {"method": "HSE06", "higher_by_eV": {"HSE06": 0.06}, "net_spin_μB": 0, "structure": "One Si lies 0.65 Å from a 7-fold site of Hf, with 5 O at 1.69 to 1.86 Å. One O lies 0.99 Å from a 7-fold site of Hf, with 2 O at 1.40 to 1.42 Å and 1 Hf at 2.75 Å. A 3-fold site of O is empty, 2.61 Å from the Si and 1.70 Å from the O. Those two atoms are 4.20 Å apart."}}, {"method": "HSE06", "charge": -1, "stable_for_fermi_levels_eV": null, "net_spin_μB": 1, "structure": "One O lies between the sites, with 1 O at 1.30 Å and 2 Hf at 2.32 to 2.70 Å. One Si lies on a 7-fold site of Hf, with 4 O at 1.65 to 1.72 Å. A 7-fold site of Hf is empty, 1.91 Å from the O and 3.53 Å from the Si. A 3-fold site of O is empty, 1.20 Å from the O and 2.28 Å from the Si. The two empty sites are 2.04 Å apart. Those two atoms are 3.35 Å apart. Of the host's other atoms, these have drawn apart: Hf–O from 2.04 to 2.73 Å. Its largest moments, in μB, are 0.53 on O and 0.42 on O.", "energy_eV": {"HSE06": 30827.797}, "of_which_Kumagai_Oba_correction_eV": 0.623}, {"method": "HSE06", "charge": -2, "stable_for_fermi_levels_eV": null, "net_spin_μB": 0, "structure": "One O lies between the sites, with 1 O at 1.45 Å, 1 Si at 1.80 Å and 2 Hf at 2.32 to 2.83 Å. One Si lies 0.55 Å from a 7-fold site of Hf, with 5 O at 1.64 to 1.82 Å. A 7-fold site of Hf is empty, 3.29 Å from the O and 4.21 Å from the Si. A 3-fold site of O is empty, 1.25 Å from the O and 2.45 Å from the Si. The two empty sites are 2.05 Å apart. Those two atoms are 1.80 Å apart.", "energy_eV": {"HSE06": 30829.447}, "of_which_Kumagai_Oba_correction_eV": 1.364}, {"method": "HSE06", "charge": -3, "stable_for_fermi_levels_eV": [1.7, 1.78], "net_spin_μB": 1, "structure": "One Si lies between the sites, with 4 O at 1.57 to 1.72 Å and 1 Hf at 2.84 Å. A 7-fold site of Hf is empty, 1.87 Å from the Si. A 7-fold site of Hf is empty, 1.94 Å from the Si. The two empty sites are 3.31 Å apart. Its largest moments, in μB, are 0.89 on O.", "energy_eV": {"HSE06": 30830.873}, "of_which_Kumagai_Oba_correction_eV": 2.387, "nearest_atoms": ["Si 0.31 0.45 -0.30", "O 0.47 -1.01 -0.85", "O -0.62 0.69 0.95", "O -0.09 1.49 -1.53", "O 1.89 1.08 -0.04", "O 0.00 -2.20 1.80", "O -2.12 -1.59 -2.49", "O 1.82 1.13 2.81", "O -2.60 1.15 -2.68", "O -2.61 -1.69 0.33", "O -3.15 1.24 0.21", "O 2.86 -1.70 0.09", "O 2.31 -1.61 3.03", "Hf 1.60 2.72 -1.43"], "next_state_found": {"method": "HSE06", "higher_by_eV": {"HSE06": 0.53}, "net_spin_μB": 1, "structure": "One Si lies between the sites, with 4 O at 1.58 to 1.72 Å and 1 Hf at 2.83 Å. A 7-fold site of Hf is empty, 1.87 Å from the Si. A 7-fold site of Hf is empty, 1.94 Å from the Si. The two empty sites are 3.31 Å apart. Its largest moments, in μB, are 0.69 on O and 0.27 on O."}}, {"method": "HSE06", "charge": -4, "stable_for_fermi_levels_eV": [1.78, 5.69], "net_spin_μB": 0, "structure": "One Si lies between the sites, with 4 O at 1.57 to 1.72 Å and 1 Hf at 2.84 Å. A 7-fold site of Hf is empty, 1.87 Å from the Si. A 7-fold site of Hf is empty, 1.94 Å from the Si. The two empty sites are 3.31 Å apart.", "energy_eV": {"HSE06": 30832.657}, "of_which_Kumagai_Oba_correction_eV": 3.513, "nearest_atoms": ["Si 0.31 0.45 -0.31", "O 0.46 -1.02 -0.83", "O -0.63 0.75 0.93", "O -0.08 1.47 -1.55", "O 1.89 1.08 -0.04", "O -0.10 -2.08 1.96", "O -2.12 -1.59 -2.49", "O 1.81 1.12 2.81", "O -2.60 1.14 -2.68", "O -2.62 -1.70 0.33", "O -3.17 1.24 0.21", "O 2.86 -1.70 0.08", "O 2.36 -1.61 3.02", "Hf 1.59 2.72 -1.43"]}, {"method": "HSE06", "charge": -5, "stable_for_fermi_levels_eV": null, "net_spin_μB": 1, "structure": "One Si lies between the sites, with 4 O at 1.58 to 1.68 Å. A 7-fold site of Hf is empty, 1.78 Å from the Si. A 7-fold site of Hf is empty, 1.95 Å from the Si. The two empty sites are 3.31 Å apart. Its largest moments, in μB, are 0.24 on Hf and 0.18 on Hf.", "energy_eV": {"HSE06": 30838.785}, "of_which_Kumagai_Oba_correction_eV": 4.788}, {"method": "HSE06", "charge": -6, "stable_for_fermi_levels_eV": null, "net_spin_μB": 0, "structure": "One Si lies between the sites, with 4 O at 1.58 to 1.66 Å. A 7-fold site of Hf is empty, 1.72 Å from the Si. A 7-fold site of Hf is empty, 1.96 Å from the Si. The two empty sites are 3.31 Å apart.", "energy_eV": {"HSE06": 30845.034}, "of_which_Kumagai_Oba_correction_eV": 6.223}], "search": {"charges_tried": [-6, -5, -4, -3, -2, -1, 0, 1, 2], "r2SCAN_relaxations_in_the_small_cell": 683, "r2SCAN_relaxations_in_the_main_cell": 58, "HSE06_relaxations": 54}, "host_crystal": {"lattice": "relaxed in r²SCAN", "primitive_cell_Å": ["5.1140 0.0000 -0.0063", "0.0000 5.1815 0.0000", "-0.8642 0.0000 5.2243"], "atoms_Å": ["Hf 0.8923 0.2168 1.5230", "Hf 3.3574 4.9648 3.6950", "Hf 3.7896 2.8075 1.0828", "Hf 0.4602 2.3740 4.1351", "O -0.1845 3.8465 2.7241", "O 4.4343 1.3350 2.4938", "O 4.0022 1.2557 5.1060", "O 0.2476 3.9258 0.1120", "O 1.6318 0.8613 3.4243", "O 2.6180 4.3202 1.7937", "O 2.1859 3.4521 4.4058", "O 2.0639 1.7294 0.8121"], "static_permittivity_in_r2SCAN_xx_yy_zz": [19.8, 18.3, 15.0], "supercells": {"small": {"atoms": 96, "nearest_image_Å": 10.6}, "main": {"atoms": 144, "nearest_image_Å": 12.4, "matrix": [[-1, 2, -1], [1, 2, 1], [2, -1, -1]], "k_point": [0.23, -0.23, -0.208]}, "large": {"atoms": 288, "nearest_image_Å": 15.9}}}, "notes_on_the_results": {"notes_with_values_in_HSE06_unless_they_name_another_method": ["Si_Hf–v_Hf(0) has more of the host's atoms off their sites than at -4, so its further carriers may be held by the rearranged host as much as by the defect.", "Si_Hf–v_Hf(-4) has a charge correction of 3.5 eV, so its energy is less sure.", "Si_Hf–v_Hf(-4) fits a point charge poorly, so its correction may be off by 0.2 eV, by a rough estimate.", "In r²SCAN, at some Fermi levels, the atoms of Si_Hf–v_Hf are lower as another defect of charge +1, which isn't counted. There: One Si lies 0.79 Å from a 7-fold site of Hf, with 4 O at 1.62 to 1.69 Å. One O lies 0.90 Å from a 7-fold site of Hf, with 2 O at 1.32 to 1.37 Å. A 3-fold site of O is empty, 2.67 Å from the Si and 1.76 Å from the O. Those two atoms are 4.31 Å apart. Its largest moments, in μB, are 0.40 on O, 0.32 on O and 0.17 on O.", "Si_Hf–v_Hf(+1) has a state in which atoms of the host have joined or left their sites to take the further holes, which isn't counted. It would lie under the less positive charges for a Fermi level below 0.92 eV.", "Si_Hf–v_Hf(+2) has a state in which atoms of the host have joined or left their sites to take the further holes, which isn't counted. It would lie under the less positive charges for a Fermi level below 0.36 eV.", "Si_Hf(-2) has more electrons than such parts usually hold, near the conduction band, so some may be the host's own.", "v_Hf(+1) is metastable: in r²SCAN the same atoms are 0.15 eV lower as another defect, which isn't counted and wasn't itself searched. There: One O lies 0.82 Å from a 7-fold site of Hf, with 2 O at 1.31 to 1.41 Å. A 3-fold site of O is empty, 1.85 Å from the O. Its largest moments, in μB, are 0.39 on O and 0.38 on O.", "v_Hf(+1) has more of the host's atoms off their sites than at -4, so its further carriers may be held by the rearranged host as much as by the defect.", "v_Hf(+1) wasn't searched in full, and its shape wasn't carried to further charges or to pairs, so a pair's binding against it may be too weak.", "v_Hf(0) has more of the host's atoms off their sites than at -4, so its further carriers may be held by the rearranged host as much as by the defect.", "v_Hf(-1) has more of the host's atoms off their sites than at -4, so its further carriers may be held by the rearranged host as much as by the defect.", "v_Hf(-4) has a charge correction of 2.8 eV, so its energy is less sure.", "v_Hf(+2) has a state in which atoms of the host have joined or left their sites to take the further holes, which isn't counted. It would lie under the less positive charges for a Fermi level below 0.83 eV.", "In HSE06 the host traps a hole by itself, 0.10 eV from the band's edge, so a further one that a defect holds no more than 0.05 eV deeper isn't counted."]}, "run_times": ["search of many r²SCAN relaxations, four at a time, in the small cell, 14 runs (95 to 96 atoms): 2,207 to 11,410 s each on 16 vCPUs (AMD EPYC, Intel Xeon).", "r²SCAN relaxation, in the main cell, 59 runs: 79 to 647 s each on 8 vCPUs (AMD EPYC, Intel Xeon).", "HSE06 band edges, in the primitive cell (12 atoms): 17 s on 32 vCPUs (AMD EPYC).", "r²SCAN band edges, in the primitive cell, 2 runs (12 atoms): 8 to 42 s each on 32 vCPUs (AMD EPYC).", "HSE06 relaxation, in the main cell, 55 runs: 7 to 43 s each on one H100.", "r²SCAN relaxation, in the large cell: 94 s on 32 vCPUs (AMD EPYC).", "r²SCAN relaxation, in the large cell, 3 runs: 8 to 13 s each on one H100.", "PBE0 relaxation, in the main cell, 4 runs: 6 to 16 s each on one H100.", "PBE0 band edges, in the primitive cell (12 atoms): 15 s on 32 vCPUs (AMD EPYC)."]}